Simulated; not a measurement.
{"formula": "SrCaAl", "space_group": "Cmcm", "property": "Bader charges", "method": {"name": "r²SCAN, with Bader's analysis of the density", "program": "our DFT code", "known_error": "In our tests on over 100 crystals, our DFT code's and VASP's mean charges of an element differed by 0.01 e in the median, and by about 0.3 e at most, in perchlorates, where our DFT code's match a calculation with all the electrons."}, "notes": ["A Bader charge is not an oxidation state: in a salt it's usually smaller, and in an alloy it also counts how the atoms share the space.", "Our own script averages the atoms' charges, and gives any maximum of the density on a bond between two like atoms of a non-metal or metalloid to those atoms.", "Electrons between the atoms, as in an electride, count as an atom's unless the density has a maximum there."], "caution": "The crystal's structure or ground state is in some doubt; see the notes after the results.", "structure": {"cell": {"a": 4.544, "b": 22.837, "c": 4.412}, "sites": [["Sr", "4c", 0, 0.1853, 0.25], ["Ca", "4c", 0, 0.4318, 0.25], ["Al", "4c", 0, 0.033, 0.25]], "relaxed_in": "r²SCAN", "starting_structure": "a calculated one from the Alexandria database"}, "values": {"mean_charges_e": {"Sr": 0.35, "Ca": 1.15, "Al": -1.49}, "mean_basin_volumes_Å3": {"Sr": 50.1, "Ca": 21.7, "Al": 42.7}}, "ground_state": {"method": "r²SCAN", "program": "our DFT code", "energy_above_hull_meV_per_atom": 39, "magnetic_order": "ferromagnetic", "kind_of_order_is_decided_in_this_method": false}, "notes_on_the_results": {"notes": ["The remaining notes are on the crystal's structure and ground state.", "The magnetic order is undecided, since no order with opposed spins was tried. DFT often gives a metal weak moments that the real one lacks, so this one's may not be real."]}, "run_times": {"this_property": ["Our DFT code, r²SCAN single point with Bader charges, 2 runs (6 atoms, 432 k-points, spin-polarised): 31 to 48 s each on 16 vCPUs (AMD EPYC)."]}}